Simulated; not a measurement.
{"material": "amorphous Co₇₇B₁₃Ti₁₀", "nominal_atomic_percent": {"B": 13.0, "Co": 77.0, "Ti": 10.0}, "how_its_cells_were_made": "The learned potential PET-OMat-S 1.0 cooled 4 melts of about 100 atoms (starting temperature 2600 to 3100 K) at 72 to 86 K/ps, with its pressure corrected to DFT's, to 45% of their starting temperature, and then to 300 K in a few ps. VASP, in r²SCAN at one k-point, with collinear spin from a ferromagnetic start, then relaxed each glass's atoms and volume at 0 K. So fast a quench leaves more disorder than a real glass has, and the composition may really crystallise or unmix.", "cell": "Number 3 of 4. One cell's values scatter about the glass's.", "atoms_in_the_cell": {"B": 13, "Co": 77, "Ti": 10}, "structure": {"method": "A learned potential's quench, relaxed in r²SCAN by VASP.", "cubic_cell_side_angstrom": 10.236, "positions_angstrom": {"B": [[7.82, 7.8, 2.48], [8.04, 7.31, 5.33], [3.0, 7.13, 6.64], [5.79, 6.03, 0.48], [1.27, 0.36, 5.69], [7.33, 6.09, 8.03], [1.49, 3.76, 5.38], [6.33, 0.01, 4.51], [0.21, 8.13, 7.61], [9.21, 2.6, 8.48], [0.91, 8.99, 4.86], [0.34, 6.62, 3.55], [5.56, 9.13, 9.6]], "Co": [[1.11, 9.73, 8.62], [6.57, 5.53, 4.61], [6.82, 1.86, 3.75], [9.83, 2.51, 1.44], [10.18, 7.16, 5.7], [2.28, 7.28, 4.63], [1.62, 5.59, 6.42], [4.71, 0.38, 0.6], [6.25, 7.28, 9.18], [2.37, 1.97, 5.09], [9.64, 7.44, 1.71], [8.43, 0.99, 4.99], [1.27, 8.42, 0.38], [0.61, 6.29, 0.09], [8.45, 7.79, 7.42], [4.4, 5.52, 3.39], [6.24, 6.55, 2.28], [6.78, 2.49, 8.07], [6.34, 7.19, 6.6], [4.5, 6.48, 5.49], [6.26, 1.1, 6.22], [10.23, 2.3, 5.49], [1.82, 4.34, 1.04], [3.12, 2.46, 0.97], [4.23, 7.86, 3.4], [4.44, 4.57, 1.23], [9.87, 6.14, 8.15], [7.78, 3.02, 10.17], [4.94, 0.46, 8.3], [10.07, 4.97, 2.21], [7.58, 9.26, 5.77], [6.05, 4.75, 6.82], [0.57, 1.44, 7.58], [1.88, 7.28, 8.41], [6.48, 7.98, 4.13], [9.86, 9.64, 6.34], [3.01, 0.53, 6.89], [2.2, 3.18, 7.26], [4.29, 8.12, 7.84], [3.12, 9.2, 1.82], [3.0, 1.44, 9.04], [9.3, 8.48, 3.96], [2.74, 9.77, 4.4], [9.44, 1.08, 9.72], [6.99, 0.58, 9.54], [3.81, 5.44, 7.57], [1.88, 5.15, 3.85], [1.15, 8.71, 2.81], [8.37, 5.57, 6.24], [10.02, 4.7, 4.79], [5.13, 2.25, 2.24], [6.63, 9.26, 7.81], [9.76, 4.23, 10.03], [2.95, 1.09, 2.76], [3.56, 4.26, 5.45], [3.25, 9.25, 9.53], [7.81, 3.19, 5.88], [5.42, 2.5, 10.1], [7.12, 8.81, 0.92], [8.12, 4.33, 8.26], [4.86, 7.97, 0.93], [10.14, 3.96, 7.19], [8.75, 3.21, 3.49], [4.54, 1.33, 4.59], [1.61, 4.93, 8.74], [5.21, 9.98, 2.84], [5.56, 3.51, 4.64], [9.55, 9.79, 1.58], [1.12, 2.71, 9.49], [1.05, 2.99, 3.2], [7.68, 9.79, 3.16], [5.84, 4.71, 9.21], [8.37, 0.84, 7.49], [3.39, 3.41, 3.23], [8.5, 6.19, 3.59], [1.93, 8.75, 6.57], [3.49, 3.78, 9.34]], "Ti": [[1.37, 0.63, 0.75], [0.2, 0.7, 3.55], [2.27, 6.65, 2.06], [4.7, 9.1, 5.71], [8.1, 6.14, 0.13], [7.58, 1.19, 1.5], [4.56, 2.75, 7.19], [9.04, 8.92, 9.5], [3.64, 6.38, 9.82], [6.82, 4.16, 1.97]]}}, "density": {"method": "The volume that VASP's r²SCAN gave after the learned potential's quench.", "known_error": "Against 31 measured amorphous metals it was 3% high on average, and its root-mean-square error in a change was 9%.", "g_per_cm3": 7.98}}